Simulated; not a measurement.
{"series": "Capture at the (-2/-3) level of v_As in zinc-blende GaAs, alone and with a neighbouring defect", "what_changes": "the neighbour", "about": "These values are gathered from the members' own records, and the series may have further members that aren't given here. A pair of members is compared in the methods that have both. The methods disagree on it if two put it in opposite orders, each by more than any stated margin, and it's otherwise too close to tell if one is within that margin. Signs are counted likewise. A percentage is null where the mean size is within the margin. Agreement between methods doesn't show that they're right.", "quantities": [{"quantity": "the level above the valence band, in eV", "methods_and_checks": ["DFT, in supercells of 120 to 224 sites, with the screened hybrid HSE06, r²SCAN with 1/ε∞ of exact exchange (DD-r²SCAN), the middle-range hybrid HISS and plain r²SCAN. Each has its own band edges and its own curves, along the line between the two charges' minima. A small v is a vacancy. HSE06's levels passed their lab check, missing 55 measured ones, mostly in Si, Ge and GaN, by 0.13 eV on average (10% of the gap), while HISS's and r²SCAN's failed it. HSE06's differences within a host missed by 0.14 eV, nearly their own mean size, its only three in oxides were about 0.4 eV too shallow, and no gate oxide or silicon nitride was checked."], "members": [{"member": "Cu_Ga–v_As", "note": "-2 is never the stable charge. Its own record has further notes. It's outside the gap in r²SCAN.", "HSE06": 1.26, "DD-r²SCAN": 1.26, "HISS": 1.51, "r²SCAN": 1.02}, {"member": "Ga_As–v_As", "note": "-2 is never the stable charge. Its own record has further notes. The search for starts, in HSE06 or r²SCAN, met a state well under its own lowest Ga_As–v_As(-3), at this charge or another, in which the host had rearranged further or another defect had formed. That state wasn't taken as a start.", "HSE06": 0.98, "DD-r²SCAN": 0.97, "HISS": 1.11, "r²SCAN": 0.78}], "agreement": {"margin": 0.03, "all methods": {"on_each_member's_sign": {"agree": 2, "disagree": 0}, "on_each_pair's_order": {"agree": 1, "disagree": 0}}, "DD-r²SCAN against HSE06": {"on_each_member's_sign": {"agree": 2, "disagree": 0}, "on_each_pair's_order": {"agree": 1, "disagree": 0}, "mean_difference": -0.005, "mean_absolute_difference_as_percent_of_the_mean_size": 0.4, "mean_absolute_difference_in_changes_between_members_as_percent_of_their_mean_size": 3.6}, "HISS against HSE06": {"on_each_member's_sign": {"agree": 2, "disagree": 0}, "on_each_pair's_order": {"agree": 1, "disagree": 0}, "mean_absolute_difference_as_percent_of_the_mean_size": 17.0, "mean_absolute_difference_in_changes_between_members_as_percent_of_their_mean_size": 42.9}, "r²SCAN against HSE06": {"on_each_member's_sign": {"agree": 2, "disagree": 0}, "on_each_pair's_order": {"agree": 1, "disagree": 0}, "mean_difference": -0.22, "mean_absolute_difference_as_percent_of_the_mean_size": 19.6, "mean_absolute_difference_in_changes_between_members_as_percent_of_their_mean_size": 14.3}}}, {"quantity": "the mean of the two charges' relaxation energies, in eV", "methods_and_checks": ["DFT, in supercells of 120 to 224 sites, with the screened hybrid HSE06, r²SCAN with 1/ε∞ of exact exchange (DD-r²SCAN), the middle-range hybrid HISS and plain r²SCAN. Each has its own band edges and its own curves, along the line between the two charges' minima. A small v is a vacancy. These missed their lab check: 20 in HSE06, mostly in GaN, were too large by 0.17 eV on average (53% of their mean), as an offset and not a factor, though changes within a host were good to 28%."], "members": [{"member": "Cu_Ga–v_As", "note": "-2 is never the stable charge. Its own record has further notes."}, {"member": "Ga_As–v_As", "note": "-2 is never the stable charge. Its own record has further notes."}]}, {"quantity": "the classical barrier to capturing an electron, in eV, where the level is in the gap and the curves give one under 2.5", "methods_and_checks": ["DFT, in supercells of 120 to 224 sites, with the screened hybrid HSE06, r²SCAN with 1/ε∞ of exact exchange (DD-r²SCAN), the middle-range hybrid HISS and plain r²SCAN. Each has its own band edges and its own curves, along the line between the two charges' minima. A small v is a vacancy. These missed their lab check: half of 16 in HSE06 were 0.12 to 2.3 eV where the measured activation energy is under 0.09, so a high one doesn't show that the real capture is slow."], "members": [{"member": "Cu_Ga–v_As", "note": "-2 is never the stable charge. Its own record has further notes."}, {"member": "Ga_As–v_As", "note": "-2 is never the stable charge. Its own record has further notes.", "HSE06": 0.02, "DD-r²SCAN": 0.03, "HISS": 0.08, "r²SCAN": 0.0}]}]}